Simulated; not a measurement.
{"formula": "Y2Ge2O7", "space_group": "P4_32_12", "property": "surface energy and band edges", "of": {"face": "(1 0 1)", "termination": "O, with O at 0.57 Å beneath it as cut"}, "method": {"name": "r²SCAN on a slab", "program": "dft"}, "notes": ["Those differ slightly, which adds to the error of any difference between the runs, and can by itself fail a check.", "The cut isn't flat, but goes round some atoms.", "The cut breaks 18.7 Y–O (2.22 to 2.56 Å) bonds per nm², for the two new faces together.", "The slab is bare and stoichiometric. A learned potential (PET-OMat) chose its cut and starting positions, from which r²SCAN relaxed it.", "The remaining notes are on the crystal's structure and ground state.", "A real form can lie above another if it is made at high pressure or temperature. DFT can also misrank two forms, as r²SCAN puts rutile above anatase, and hcp Co above bcc.", "The gap in r²SCAN is typically 20 to 30% too narrow, by our tests."], "caution": "Some of these results are doubtful; see the notes after them.", "values": {"surface_energy_J_per_m2": null, "ionisation_energy_eV": null, "electron_affinity_eV": null}, "structure": {"cell": {"a": 6.814, "c": 12.411}, "sites": [["Y", "8b", 0.1243, 0.3527, 0.385], ["Ge", "8b", 0.0993, 0.1527, 0.8696], ["O", "4a", 0.196, 0.196, 0], ["O", "8b", 0.0313, 0.077, 0.6264], ["O", "8b", 0.0627, 0.6619, 0.3214], ["O", "8b", 0.143, 0.3151, 0.205]], "relaxed_in": "r²SCAN", "starting_structure": "a measured one from the Crystallography Open Database", "slab": {"atoms": 88, "thickness_A": 11.9, "surface_cell": {"a": 6.81, "b": 14.16, "gamma": 90.0}}}, "ground_state": {"method": "r²SCAN", "program": "dft", "energy_above_hull_meV_per_atom": 8, "magnetic_order": "none"}, "notes_on_the_results": {"notes": ["More than 3.5 Å below the face, neighbouring atoms move 0.5 Å against each other as the slab relaxes, so it may no longer be a piece of this crystal. So its figures are unreliable, and none is given as a value.", "The remaining notes are on the crystal's structure and ground state.", "The crystal lies 8 meV per atom above another structure of this formula, one from the Materials Project in space group Fd-3m."], "on_the_method": {"known_error": "None applies, since it gives no value."}}, "run_times": {"this_property": ["The learned potential PET-OMat, first guess at the structure, which DFT may not use (44 atoms): 8 s on 4 vCPUs (Intel Xeon).", "The learned potential PET-OMat, screening and relaxations of candidate slabs, 4 runs: from 2.9 min (at most 128 atoms, 1 face) to 11 min (at most 200 atoms, 9 faces) on 16 vCPUs (Intel Xeon), summing to 22 min.", "r²SCAN relaxation in a fixed cell, 5 runs (cell with vacuum): from 21 s (44 atoms, 9 k-points, 6 steps) to 3.8 min (132 atoms, 6 k-points, 8 steps) on 16 vCPUs, summing to 8.8 min.", "r²SCAN single point, 6 runs (cell with vacuum): from 14 s (44 atoms, 9 k-points) to 59 s (132 atoms, 6 k-points) on 16 vCPUs (AMD EPYC), summing to 3.1 min.", "r²SCAN single point, 4 runs (44 atoms): from 17 s (18 k-points) to 35 s (30 k-points) on 4 vCPUs (AMD EPYC), summing to 1.8 min.", "r²SCAN single point with band energies, 2 runs (cell with vacuum): 81 s (88 atoms, 9 k-points, bands at 16 k-points) and 2.9 min (132 atoms, 6 k-points, bands at 14 k-points) on 16 vCPUs (AMD EPYC).", "r²SCAN single point with band energies, 2 runs (44 atoms, bands at 1 k-point): 14 s (8 k-points) and 22 s (18 k-points) on 4 vCPUs (AMD EPYC).", "HSE06 single point (44 atoms, 8 k-points): 29 s on 16 vCPUs (AMD EPYC).", "HSE06 single point, 2 runs (cell with vacuum): 8.1 min (44 atoms, 4 k-points) and 20 min (88 atoms, 2 k-points) on 16 vCPUs (AMD EPYC).", "Together these used 18 vCPU-hours.", "These runs were for 3 cuts of its faces together."]}}